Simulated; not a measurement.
{"material": "amorphous SiO₂/largely crystalline HfO₂ with an oxide layer of 50% Ce and 50% Ga", "family": "dipole layers between amorphous silica and largely crystalline hafnia", "design": {"dopant": "Ce", "codopant": "Ga", "share": 50}, "added_cations_1e14_per_cm2": {"Ce": 3.63, "Ga": 3.63}, "method": "Learned potentials made this structure. NEP89 quenched the two films, and PET-MAD relaxed them, and then, with every mass set to 25 u, melted the middle of the stack at 5000 K, held it at 3200 K for 4.5 ps, cooled it to 1400 K in 9 ps and then to 100 K, and relaxed it. r²SCAN at 500 eV (PAW, Γ point, dipole correction) then relaxed it for up to 12 steps, towards 0.12 eV/Å. Atoms tagged 0 stayed where the potentials put them, and those tagged 2 moved as one body. The undoped stacks' and crystalline oxides' values were calculated beforehand in the DFT code, with the same PAW files. A threshold shift is the vacuum step of a blank, which is the same stack with a layer of HfO₂, less this stack's.", "check_against_measurements": "This method missed its check: for six elements, differences between mean shifts were 0.32 V off, where 0.25 was allowed and predicting no change gives 0.44. That supports a large change's direction, and not its size. The other quantities are unchecked. No measured shift was compared for Ce. No measured shift was compared for Ga.", "limits": "There is no silicon channel, gate metal or fixed charge, and the layer was put at the interface by hand. The potentials have no explicit long-range electrostatics. PET-MAD's energies favour large dipoles more than r²SCAN's do, so it probably exaggerates differences between layers. The slab's free faces can set its gap. The melt's height is fixed by an assumed volume for each oxide, which the added thickness mostly repeats.", "note": "This is one small glass. Its step scatters from glass to glass by 0.6 to 1.2 V, depending on the layer, so only the mean of many is a prediction. A state's shares are as the DFT code divides it among the atoms, and another division would give other shares.", "zero_of_the_shifts": "The blank only adds HfO₂ to HfO₂, which should shift nothing, yet its vacuum step lies 0.26 ± 0.05 V from that of the stack with no layer, for an unknown cause. So the zero of these shifts is unsure by about that much, and those from the blank were mostly more negative than the measured ones. This layer's mean shift is negative from the blank and positive from the stack with no layer, so the calculation doesn't show which way it moves a threshold.", "threshold_shift_of_all_cells_V": {"mean": -0.253, "standard_error": 0.059, "cells": 126, "mean_from_the_stack_with_no_layer": 0.024}, "r2SCAN": {"vacuum_step_hafnia_less_silica_eV": -1.354, "slab_gap_eV": 1.442, "highest_filled_state_shares": {"Si": 0.0, "O": 0.91, "Hf": 0.04, "Ga": 0.0, "Ce": 0.04}, "lowest_empty_state_shares": {"Si": 0.0, "O": 0.03, "Hf": 0.0, "Ga": 0.0, "Ce": 0.96}, "threshold_shift_V": -0.019, "largest_force_left_eV_per_angstrom": 0.092, "dopants": {"Ce": {"effective_coordination_number": 5.61, "oxygen_bond_angstrom": 2.26, "share_of_its_oxygens_on_Si": 0.17, "share_of_its_oxygens_on_Hf": 0.75}, "Ga": {"effective_coordination_number": 4.36, "oxygen_bond_angstrom": 1.873, "share_of_its_oxygens_on_Si": 0.24, "share_of_its_oxygens_on_Hf": 0.59}}, "Si_O_Si_bridges": 42, "oxygens_on_one_Si": 12, "O_O_bonds": 0}, "structure_from_the_learned_potentials": {"cell_angstrom": [10.5, 10.5, 29.0], "elements": "Si Si Si O Si O Si O O O O Si Si Si Si O O Si O Si Si O O Si O Si O O Si O O Si O Si O Si Si O Si Si Si O O O O O O O O Si O O O O Si O O O O O O O O O O O O O O O O O O Hf Hf O O O O O O O O O Hf O O O O O O O O Hf O O O Hf O Hf O O Hf O Hf Hf Hf O O O Hf O O Hf Hf O O Hf O O Hf Hf O O O Hf Hf O O Hf Hf O Hf O O O O Hf Hf O O Hf O O O Ga Ce Ga O O Ce O O O Ce O O O Ce Ga O O O Ga O O", "tags": "1011110001110111010111011010011010000100011100000101010010010000010101112111121121112221222121112212112211222222221122221121211112112121121212211111111111111111111111", "positions_angstrom": [[3.053, 7.192, 11.361], [4.583, 10.281, 6.163], [5.596, 5.952, 10.933], [9.999, 10.488, 12.028], [6.858, 8.956, 13.416], [8.171, 3.914, 10.168], [7.96, 3.932, 8.549], [3.571, 0.845, 5.406], [2.392, 4.998, 7.668], [2.857, 3.293, 10.646], [5.892, 6.917, 9.7], [7.135, 3.336, 15.417], [2.43, 1.911, 5.922], [2.09, 1.887, 10.953], [4.475, 3.091, 10.451], [2.896, 0.843, 9.915], [4.439, 0.126, 7.766], [9.452, 3.456, 13.366], [9.932, 1.533, 7.422], [8.336, 5.158, 11.209], [9.676, 1.326, 11.217], [4.524, 6.584, 11.96], [4.771, 2.489, 8.944], [9.588, 8.922, 12.035], [5.127, 4.532, 10.411], [3.667, 1.329, 8.568], [3.013, 6.51, 9.87], [2.744, 3.464, 5.494], [8.448, 7.494, 6.72], [7.355, 9.945, 14.606], [2.417, 1.29, 12.39], [3.612, 7.319, 6.45], [0.523, 2.047, 10.659], [7.721, 10.218, 5.982], [0.664, 5.128, 5.802], [2.115, 6.365, 8.499], [6.062, 6.389, 8.189], [8.979, 2.277, 12.345], [2.249, 4.91, 6.043], [8.604, 1.15, 8.275], [9.87, 1.815, 5.818], [0.5, 3.37, 13.754], [10.096, 8.461, 10.53], [8.785, 6.348, 10.237], [9.361, 3.34, 5.48], [0.924, 1.578, 5.353], [7.606, 2.42, 8.091], [9.434, 7.773, 7.998], [8.337, 8.736, 5.68], [9.867, 7.271, 9.474], [4.711, 6.505, 7.329], [4.993, 2.141, 11.668], [7.852, 10.403, 7.594], [7.988, 8.738, 12.247], [9.651, 4.77, 6.224], [9.295, 4.494, 7.797], [0.645, 6.362, 9.141], [6.132, 10.405, 5.637], [3.072, 6.178, 5.394], [7.059, 0.121, 17.989], [4.128, 8.732, 5.864], [7.008, 7.414, 7.414], [8.808, 6.131, 5.89], [6.715, 4.896, 8.178], [2.352, 7.602, 7.46], [10.279, 8.189, 13.259], [8.712, 0.802, 5.238], [3.17, 8.784, 11.229], [2.51, 1.845, 7.55], [8.841, 0.96, 9.864], [6.895, 5.629, 11.854], [9.218, 4.825, 12.501], [8.72, 1.668, 23.688], [3.124, 7.016, 19.644], [5.978, 1.802, 18.468], [1.775, 1.925, 16.274], [6.977, 6.551, 18.596], [8.689, 3.419, 21.734], [2.092, 1.8, 19.282], [9.604, 5.163, 20.039], [1.035, 8.654, 23.762], [4.601, 8.652, 19.937], [7.094, 3.706, 18.687], [3.868, 6.07, 15.36], [4.844, 5.156, 22.218], [8.723, 8.661, 23.698], [8.687, 10.408, 21.742], [9.834, 8.731, 19.957], [5.964, 3.41, 21.922], [3.474, 1.661, 23.7], [8.692, 6.918, 21.732], [2.067, 5.017, 19.579], [0.719, 6.913, 21.932], [3.337, 3.393, 19.66], [4.515, 3.344, 17.995], [9.748, 6.662, 17.959], [3.475, 8.652, 23.688], [7.433, 6.91, 23.314], [7.395, 1.619, 19.913], [10.1, 5.165, 22.219], [4.619, 1.72, 20.11], [10.156, 10.016, 15.684], [7.428, 3.414, 23.314], [3.44, 6.89, 21.74], [8.628, 7.11, 19.605], [3.099, 10.4, 19.527], [10.1, 8.66, 22.231], [3.434, 10.413, 21.743], [3.435, 3.401, 21.734], [3.473, 5.148, 23.694], [10.1, 1.662, 22.226], [1.033, 1.662, 23.756], [1.03, 5.162, 23.752], [7.431, 10.412, 23.322], [3.737, 10.219, 12.474], [4.386, 6.687, 17.999], [0.712, 3.412, 21.936], [2.184, 10.408, 23.331], [6.284, 8.658, 23.746], [0.713, 10.409, 21.948], [8.817, 3.219, 19.656], [1.916, 3.515, 15.074], [6.279, 5.161, 23.743], [2.702, 9.377, 13.908], [8.72, 5.169, 23.685], [0.61, 5.228, 18.164], [5.718, 5.076, 18.122], [10.309, 3.308, 18.194], [4.491, 0.276, 18.013], [2.183, 6.904, 23.325], [8.308, 0.033, 16.21], [1.406, 4.827, 16.399], [4.843, 1.662, 22.224], [2.143, 8.706, 19.944], [6.281, 1.667, 23.747], [9.897, 1.586, 20.204], [7.326, 8.772, 19.816], [4.851, 8.656, 22.221], [8.576, 10.457, 19.596], [5.959, 10.411, 21.937], [8.651, 3.464, 14.798], [2.184, 3.408, 23.323], [5.965, 6.906, 21.923], [4.683, 5.085, 20.052], [1.85, 10.209, 17.775], [3.059, 7.189, 16.531], [5.95, 8.635, 18.139], [4.734, 2.475, 13.471], [7.06, 2.029, 16.376], [5.582, 9.584, 12.667], [3.174, 10.47, 15.925], [4.302, 0.934, 14.34], [1.523, 7.822, 15.619], [9.686, 0.562, 17.925], [0.147, 8.691, 17.23], [4.215, 8.7, 16.43], [6.512, 4.69, 16.157], [2.044, 6.757, 12.522], [5.395, 5.706, 14.187], [1.467, 7.967, 13.78], [3.603, 3.794, 14.042], [6.253, 3.354, 14.036], [1.851, 7.008, 17.99], [0.767, 1.611, 17.912], [6.447, 7.505, 14.103], [8.344, 8.757, 17.149]]}, "structure_after_r2SCAN": {"cell_angstrom": [10.5, 10.5, 29.0], "elements": "Si Si Si O Si O Si O O O O Si Si Si Si O O Si O Si Si O O Si O Si O O Si O O Si O Si O Si Si O Si Si Si O O O O O O O O Si O O O O Si O O O O O O O O O O O O O O O O O O Hf Hf O O O O O O O O O Hf O O O O O O O O Hf O O O Hf O Hf O O Hf O Hf Hf Hf O O O Hf O O Hf Hf O O Hf O O Hf Hf O O O Hf Hf O O Hf Hf O Hf O O O O Hf Hf O O Hf O O O Ga Ce Ga O O Ce O O O Ce O O O Ce Ga O O O Ga O O", "tags": "1011110001110111010111011010011010000100011100000101010010010000010101112111121121112221222121112212112211222222221122221121211112112121121212211111111111111111111111", "positions_angstrom": [[3.154, 7.197, 11.284], [4.583, 10.281, 6.163], [5.67, 5.939, 10.93], [10.069, 10.51, 11.991], [6.97, 8.952, 13.277], [8.204, 3.935, 10.161], [7.96, 3.932, 8.549], [3.571, 0.845, 5.406], [2.392, 4.998, 7.668], [2.93, 3.303, 10.688], [5.91, 6.909, 9.698], [7.455, 3.35, 15.228], [2.43, 1.911, 5.922], [2.133, 1.914, 10.984], [4.53, 3.064, 10.449], [2.94, 0.844, 9.947], [4.439, 0.126, 7.766], [9.703, 3.535, 13.234], [9.932, 1.533, 7.422], [8.421, 5.196, 11.161], [9.745, 1.345, 11.179], [4.602, 6.589, 11.936], [4.771, 2.489, 8.944], [9.693, 8.937, 11.966], [5.238, 4.477, 10.504], [3.667, 1.329, 8.568], [3.072, 6.465, 9.825], [2.744, 3.464, 5.494], [8.448, 7.494, 6.72], [7.526, 9.958, 14.426], [2.464, 1.296, 12.407], [3.612, 7.319, 6.45], [0.587, 2.061, 10.607], [7.721, 10.218, 5.982], [0.664, 5.128, 5.802], [2.115, 6.365, 8.499], [6.062, 6.389, 8.189], [9.114, 2.331, 12.311], [2.249, 4.91, 6.043], [8.604, 1.15, 8.275], [9.87, 1.815, 5.818], [0.771, 3.441, 13.522], [10.21, 8.492, 10.468], [8.788, 6.399, 10.185], [9.361, 3.34, 5.48], [0.924, 1.578, 5.353], [7.606, 2.42, 8.091], [9.434, 7.773, 7.998], [8.337, 8.736, 5.68], [9.905, 7.293, 9.452], [4.711, 6.505, 7.329], [5.081, 2.001, 11.561], [7.852, 10.403, 7.594], [8.1, 8.699, 12.123], [9.651, 4.77, 6.224], [9.295, 4.494, 7.797], [0.66, 6.348, 9.15], [6.132, 10.405, 5.637], [3.072, 6.178, 5.394], [7.402, 0.088, 17.743], [4.128, 8.732, 5.864], [7.008, 7.414, 7.414], [8.808, 6.131, 5.89], [6.715, 4.896, 8.178], [2.352, 7.602, 7.46], [10.402, 8.202, 13.178], [8.712, 0.802, 5.238], [3.299, 8.781, 11.081], [2.51, 1.845, 7.55], [8.868, 0.974, 9.86], [6.991, 5.661, 11.84], [9.388, 4.896, 12.391], [9.153, 1.632, 23.417], [3.507, 6.991, 19.4], [6.352, 1.776, 18.215], [2.095, 1.931, 16.041], [7.346, 6.536, 18.335], [9.123, 3.383, 21.463], [2.476, 1.783, 19.045], [10.02, 5.132, 19.766], [1.468, 8.618, 23.491], [5.0, 8.623, 19.654], [7.48, 3.678, 18.438], [4.049, 5.973, 15.183], [5.277, 5.121, 21.947], [9.156, 8.625, 23.427], [9.12, 10.372, 21.471], [10.227, 8.696, 19.636], [6.397, 3.374, 21.651], [3.907, 1.625, 23.429], [9.126, 6.883, 21.462], [2.467, 4.965, 19.308], [1.153, 6.877, 21.662], [3.713, 3.352, 19.407], [4.889, 3.311, 17.746], [10.088, 6.633, 17.689], [3.908, 8.616, 23.417], [7.867, 6.874, 23.044], [7.782, 1.596, 19.658], [10.533, 5.129, 21.948], [5.016, 1.673, 19.846], [10.454, 10.031, 15.425], [7.861, 3.378, 23.043], [3.874, 6.854, 21.469], [8.996, 7.075, 19.347], [3.489, 10.373, 19.281], [10.533, 8.624, 21.96], [3.867, 10.378, 21.472], [3.868, 3.365, 21.464], [3.906, 5.112, 23.423], [10.534, 1.626, 21.956], [1.466, 1.627, 23.486], [1.464, 5.127, 23.481], [7.864, 10.376, 23.051], [3.892, 10.28, 12.237], [4.751, 6.64, 17.749], [1.145, 3.376, 21.665], [2.618, 10.372, 23.061], [6.718, 8.622, 23.475], [1.146, 10.374, 21.677], [9.207, 3.182, 19.394], [2.212, 3.501, 14.828], [6.712, 5.125, 23.473], [2.901, 9.414, 13.704], [9.154, 5.133, 23.414], [0.961, 5.207, 17.93], [6.085, 5.048, 17.934], [10.688, 3.267, 17.945], [4.824, 0.263, 17.72], [2.616, 6.868, 23.054], [8.614, 0.038, 15.954], [1.678, 4.804, 16.132], [5.276, 1.626, 21.953], [2.551, 8.68, 19.73], [6.714, 1.631, 23.476], [10.299, 1.547, 19.928], [7.712, 8.736, 19.556], [5.284, 8.62, 21.951], [8.931, 10.422, 19.348], [6.392, 10.375, 21.667], [8.98, 3.57, 14.701], [2.617, 3.372, 23.052], [6.399, 6.871, 21.652], [5.095, 5.036, 19.806], [2.157, 10.203, 17.586], [3.354, 7.169, 16.33], [6.306, 8.592, 17.846], [5.084, 2.423, 13.361], [7.39, 2.028, 16.159], [5.703, 9.561, 12.507], [3.443, 10.434, 15.726], [4.563, 0.909, 14.182], [1.82, 7.854, 15.448], [10.007, 0.538, 17.67], [0.421, 8.676, 16.996], [4.513, 8.653, 16.223], [6.785, 4.685, 15.938], [2.116, 6.78, 12.414], [5.618, 5.66, 14.06], [1.621, 8.055, 13.63], [3.954, 3.769, 13.864], [6.61, 3.314, 13.828], [2.186, 6.977, 17.792], [1.117, 1.566, 17.701], [6.572, 7.526, 14.01], [8.659, 8.74, 16.853]]}, "run_times": ["melt and quench of 2 cells with the learned potential PET-MAD, 64 runs (166 atoms): 2,570 to 5,156 s each on 4 vCPUs (AMD EPYC, Intel Xeon).", "r²SCAN relaxation, 128 runs (166 atoms): 388 to 4,850 s each on 16 vCPUs (AMD EPYC, Intel Xeon).", "HSE06 single point, 4 runs (166 atoms): 879 to 1,239 s each on 16 vCPUs (AMD EPYC, Intel Xeon)."]}